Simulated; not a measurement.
{"formula": "Sc4HfGa5", "space_group": "P4/mmm", "property": "a calculation that gave no result", "of": {"calculation": "magnetocrystalline anisotropy", "settings": {"functional": "r2SCAN", "self-consistent": false}}, "method": {"name": "magnetocrystalline anisotropy, for the crystal as relaxed in r²SCAN", "program": "dft"}, "caution": "The crystal's structure or ground state is in some doubt; see the notes after the results.", "structure": {"cell": {"a": 3.043, "c": 19.925}, "sites": [["Sc", "2g", 0, 0, 0.1991], ["Sc", "2g", 0, 0, 0.4], ["Hf", "1a", 0, 0, 0], ["Ga", "1d", 0.5, 0.5, 0.5], ["Ga", "2h", 0.5, 0.5, 0.0992], ["Ga", "2h", 0.5, 0.5, 0.2999]], "relaxed_in": "r²SCAN", "starting_structure": "a calculated one from the Alexandria database"}, "ground_state": {"method": "r²SCAN", "program": "dft", "energy_above_hull_meV_per_atom": 72, "magnetic_order": "antiferromagnetic", "kind_of_order_is_decided_in_this_method": false}, "notes_on_the_results": {"notes": ["The anisotropy is not settled, since the spins' response to spin–orbit coupling could not be solved.", "The remaining notes are on the crystal's structure and ground state.", "The magnetic order is undecided, since the lowest states are too close to rank with confidence. DFT often gives a metal weak moments that the real one lacks, so this one's may not be real."]}, "run_times": {"this_calculation": ["r²SCAN single point with force-theorem magnetic anisotropy, stopped by an error (10 atoms, 196 k-points, spin-polarised): 78 s on 16 vCPUs (Intel Xeon)."]}}